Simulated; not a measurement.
{"formula": "AmSn3I8", "space_group": "P3m1", "property": "refractive index and optical absorption", "method": {"name": "r²SCAN+rVV10 by independent particles, moved to HSE06's gap, without excitons, local fields, phonons or spin–orbit coupling", "program": "dft", "known_error": "In our test on PbTe, whose gap spin–orbit coupling nearly closes, this method falsely made it a solar cell of 28% efficiency."}, "notes": ["Spin–orbit coupling, which is left out, may change the gap and this spectrum.", "The onsets share the error of HSE06's gap. We have no test on such magnets, and in our tests on four magnetic dioxides of actinides HSE06 missed the measured gap by 0.3 eV on average.", "The remaining notes are on the crystal's structure and ground state.", "Nearly all the compounds of Am from which the hull is built are copies of like elements' compounds, so a missing competing phase is likelier than usual.", "A partly filled 5f shell has several states in r²SCAN, and a calculation can end in one that is up to 0.1 eV per atom above the lowest, with another gap and another ranking of the magnetic orders. In our tests against measurement, r²SCAN bound trivalent americium too weakly, by about 0.8 eV for each Am atom, and tetravalent by 0.4. So it can make americium divalent where it really isn't.", "The ground state's moments on americium are the spins alone, without the orbital moments that spin–orbit coupling brings. In trivalent americium, the usual kind, the orbital moment cancels the spin, so americium may really have no moment.", "r²SCAN puts the filled 5f levels of americium too high and the empty ones too low, so the real gap may be much wider than r²SCAN's, as it was by 1.5 to 2 eV in our tests of three dioxides.", "The ground state's two gaps alone don't show whether spin–orbit coupling has inverted the bands.", "With spin–orbit coupling a gap in r²SCAN+rVV10 is usually too narrow, unless the bands are inverted, so it needn't be nearer the real one than the gap without.", "r²SCAN+rVV10 can choose the wrong magnetic order, or give one to a crystal that really has none."], "caution": "Some of these results are doubtful; see the notes after them.", "values": {"refractive_index_at_long_wavelengths": 2.45, "electronic_permittivity": 6.02, "refractive_index_at_589_nm": 2.57, "refractive_index_at_589_nm_by_polarisation": {"across c": 2.59, "along c": 2.53}, "birefringence_at_long_wavelengths": 0.118, "birefringence_at_589_nm": 0.056, "abbe_number": null, "onset_of_direct_absorption_at_1_per_μm_eV": 1.64, "onset_above_band_gap_eV": 0.28, "onset_of_direct_absorption_at_10_per_μm_eV": 3.67, "direct_absorption_at_589_nm_per_μm": 3.2, "efficiency_of_an_ideal_solar_cell_0.5_μm_thick_by_direct_absorption_percent": 23.5}, "structure": {"cell": {"a": 4.496, "c": 28.167}, "sites": [["Am", "1a", 0, 0, 0], ["Sn", "1a", 0, 0, 0.251], ["Sn", "1b", "1/3", "2/3", 0.5], ["Sn", "1b", "1/3", "2/3", 0.7485], ["I", "1a", 0, 0, 0.4343], ["I", "1a", 0, 0, 0.6828], ["I", "1b", "1/3", "2/3", 0.1853], ["I", "1b", "1/3", "2/3", 0.933], ["I", "1c", "2/3", "1/3", 0.067], ["I", "1c", "2/3", "1/3", 0.3166], ["I", "1c", "2/3", "1/3", 0.5657], ["I", "1c", "2/3", "1/3", 0.8141]], "relaxed_in": "r²SCAN+rVV10", "starting_structure": "a guess, made by putting other elements into another crystal's structure, with its cell estimated from like compounds, by learned potentials and a fit to DFT's volumes"}, "ground_state": {"method": "r²SCAN+rVV10", "program": "dft", "energy_above_hull_meV_per_atom": 8, "magnetic_order": "ferromagnetic", "kind_of_order_is_decided_in_this_method": false}, "notes_on_the_results": {"notes": ["Spin–orbit coupling takes much of r²SCAN+rVV10's gap, so this spectrum, which lacks it, may be far from the real one.", "Every transition is moved up by 0.94 eV, which makes the least direct gap 1.36 eV, as in HSE06. That is also its band gap.", "The transition across r²SCAN+rVV10's least direct gap, at A, is forbidden or nearly so: its Kane energy 2|p|²/m is under 0.01 eV. The first transition at that point whose mean Kane energy is 1 eV or more lies 1.44 eV higher.", "Some polarisation reaches 1 per μm at 1.64 eV, and at 1.94 eV all of them do, a spread of 0.30 eV. By axis, it is first reached at 1.64 eV across c and 1.94 eV along c.", "Up to 8 eV, the mean ε₂, smoothed by 0.1 eV, has peaks of 1.1 at 1.8 eV and 12 at 5.3 eV.", "Light of 589 nm lies above the direct gap, so the index there is the real part of a complex one, which we haven't tested and which can change fast with the wavelength. The mean index rises by 0.0621 from 656 to 486 nm, for an Abbe number of 25.3, which doesn't count, since the crystal absorbs at or near those wavelengths.", "Sunlight (AM1.5G) offers 34.3 mA/cm² above the band gap of 1.36 eV, of which a film 500 nm thick on a mirror, with no reflection at its front, absorbs 24.2. With only the radiative loss of a perfect absorber with that gap, a film's efficiency would be 23.5%. That is as uncertain as the absorption near the edge.", "The shift exceeds the gap that it corrects, so the strength of the absorption near the edge is uncertain. Where that absorption is strong, the index is uncertain too, even at long wavelengths. In a magnet one shift for all transitions is crude, and those within an ion's own shell, which colour many such crystals, are missing. Local fields would lower the index and the absorption most for light polarised perpendicular to its layers. In our tests on four layered semiconductors, that index less the one within the layers was 0.2 to 0.6 too high, so a large birefringence may be half the real one, and a small one many times too small or of the wrong sign. With Am, spin–orbit coupling could lower the edge by anything from almost nothing to about 1.2 eV, and no value from this spectrum is corrected for that. If p, d or f levels of Am and I form a band edge, spin–orbit coupling mixes them, which can brighten a weak or forbidden transition, though not one that parity forbids, and can shrink the spread between polarisations. r²SCAN+rVV10 misplaces the f levels of Am, so the transitions from or to them are unreliable.", "The remaining notes are on the crystal's structure and ground state.", "The magnetic order is undecided, since the lowest states are too close to rank with confidence."]}, "run_times": {"this_property": ["HSE06 single point with band energies (12 atoms, 25 k-points, bands at 5 k-points, spin-polarised): 8.6 min on 16 vCPUs (Intel Xeon).", "PBEsol+U single point (12 atoms, 16 k-points, spin-polarised): 89 s on 4 vCPUs (Intel Xeon).", "HSE06 single point (12 atoms, 25 k-points, spin-polarised): 4.5 min on 16 vCPUs (Intel Xeon).", "r²SCAN+rVV10 single point with independent-particle optics, 2 runs (12 atoms, 162 k-points, spin-polarised): 2.1 min (1 k-point for the optics, 30 empty bands) and 46 min (94 empty bands, k·p interpolation between the k-points) on 16 vCPUs (Intel Xeon).", "Together these used 17 vCPU-hours."]}}